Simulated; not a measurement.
{"formula": "NiPd4In5", "space_group": "P4/mmm", "property": "orbital make-up of the electronic states", "method": {"name": "r²SCAN, with Löwdin's projections of the states", "program": "our DFT code", "known_error": "In our tests on 61 crystals, our DFT code and VASP agreed within 0.05 eV on a centre and 1 point on a share nine times in ten, but another choice of orbitals often changes a share by 10 to 60% of itself, and typically moves a centre by 0.1 eV, or by 0.3 for an early metal's d and 0.7 for a metal's p."}, "notes": ["Our DFT code projects the states on free atoms' orbitals, made orthogonal by Löwdin's method, and our own script averages over energy, so counts and shares are approximate.", "A shell's centre is the mean energy of the middle 80% of its filled states, over all its element's atoms, and its marks are the means around their 10% and 90% points. Its count includes its share of the bonds, so a formally empty shell has one too.", "Energies are from the Fermi level, and states are counted down to −12 eV, or −17 for In 5s and In 5p. A shell may have gaps between its marks, so its centre is a mean and needn't be a level. Weight in a distant band can pull a mark far out, and the centre too.", "Densities of states are of both spins, and are converged to about 5%, except beside narrow peaks and in dips. Those at the Fermi level are averaged over about 0.1 eV, so beside a steep edge they take in its tail.", "The rest of the states lies in shells that aren't named, such as most elements' outer s, or in no orbital, as between the atoms. Most metals' empty p shells aren't projected on, so their neighbours' counts and shares take in part of that weight.", "These states are calculated without spin–orbit coupling, which would split In 5p."], "structure": {"cell": {"a": 3.224, "c": 16.337}, "sites": [["Ni", "1a", 0, 0, 0], ["Pd", "2g", 0, 0, 0.1934], ["Pd", "2g", 0, 0, 0.3977], ["In", "1d", 0.5, 0.5, 0.5], ["In", "2h", 0.5, 0.5, 0.0919], ["In", "2h", 0.5, 0.5, 0.2958]], "relaxed_in": "r²SCAN", "starting_structure": "a calculated one from the Alexandria database"}, "values": {"filled_shells": {"Ni 3d": {"electrons_per_atom": 9.0, "centre_eV": -1.66, "lower_mark_eV": -2.9, "upper_mark_eV": -0.7}, "Pd 4d": {"electrons_per_atom": 9.4, "centre_eV": -3.37, "lower_mark_eV": -4.9, "upper_mark_eV": -2.0}, "In 5s": {"electrons_per_atom": 1.0, "centre_eV": -6.8, "lower_mark_eV": -9.2, "upper_mark_eV": -2.6}, "In 5p": {"electrons_per_atom": 2.1, "centre_eV": -3.97, "lower_mark_eV": -7.9, "upper_mark_eV": -0.7}}, "states_at_the_fermi_level_per_eV_per_atom": 0.33, "mean_states_per_eV_per_atom_in_ranges_from_the_fermi_level": {"−1.5 to 0 eV": 0.59, "−0.3 to 0 eV": 0.37, "0 to 0.3 eV": 0.31, "0 to 1.5 eV": 0.25}, "shares_at_the_fermi_level_percent": {"In 5p": 42, "Pd 4d": 23, "Ni 3d": 17, "In 5s": 11, "the rest": 8}, "states_at_the_fermi_level_per_eV_per_atom_of_its_element": {"Ni 3d": 0.55, "Pd 4d": 0.19, "In 5s": 0.07, "In 5p": 0.28}}, "ground_state": {"method": "r²SCAN", "program": "our DFT code", "energy_above_hull_meV_per_atom": 35, "magnetic_order": "none"}, "notes_on_the_results": {"notes": ["Within 1.5 eV of the Fermi level the density of states, per eV and atom and averaged over about 0.1 eV, is highest (1.20) at the lower end of that range. Within 1.5 eV of the Fermi level it is lowest (0.20) at +1.05 eV."]}, "run_times": {"this_property": ["Our DFT code, r²SCAN single point with density of states (10 atoms, 363 k-points, 1,600-point k-mesh for the density of states): 51 s on 16 vCPUs (Intel Xeon)."]}}